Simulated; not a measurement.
{"formula": "Y4RhAu3", "space_group": "P4/mmm", "property": "relaxed structure and formation energy", "method": {"name": "r²SCAN", "program": "our DFT code", "known_error": "On alloys and other crystals with few anions or none in our tests, it missed measured formation enthalpies by 0.05 eV per atom and volumes by 1.5% on average. Its competing phases and elements may have used any of our builds. Put on one zero, their energies agreed within 0.13 meV per atom in nine of ten, but about one magnetic run in fifty ended in another state."}, "notes": ["A learned potential took the relaxation's first steps, and DFT finished it. No distortion of lower symmetry was looked for, except any that an order of spins or orbitals brings, so the crystal may be unstable against one.", "The values with spin–orbit coupling rest on a further run, with no atom moved. All the others leave it out. In our tests on six compounds, our DFT code and VASP differed by 0.01 eV per atom on average in the coupling's effect on the formation energy.", "The hull is built from a list of measured and predicted phases of these elements, in the same method. Most of those were relaxed by a learned potential and then loosely by DFT, which in a few left the potential's cell as it was.", "In our tests the cohesive energies of 22 transition metals missed by 0.4 eV per atom on average, and a compound carries its elements' errors in proportion.", "The states at the Fermi level are averaged over about 0.1 eV.", "A label such as Y1 counts that element's sites, in the structure's order.", "The formation energy is relative to hcp Y (ferromagnetic in r²SCAN, unlike the real metal; the moments lower that metal by about 40 meV per Y atom), fcc Rh and fcc Au.", "Our list of phases has no other structure of this formula, so none was compared."], "structure": {"cell": {"a": 3.538, "c": 14.227}, "sites": [["Y", "2g", 0, 0, 0.1166], ["Y", "2g", 0, 0, 0.3724], ["Rh", "1c", 0.5, 0.5, 0], ["Au", "1d", 0.5, 0.5, 0.5], ["Au", "2h", 0.5, 0.5, 0.2448]], "relaxed_in": "r²SCAN", "before_relaxation": {"source": "a calculated one from the Alexandria database", "space_group": "P4/mmm", "cell": {"a": 3.554, "c": 14.374}, "sites": [["Y", "2g", 0, 0, 0.116], ["Y", "2g", 0, 0, 0.3711], ["Rh", "1c", 0.5, 0.5, 0], ["Au", "1d", 0.5, 0.5, 0.5], ["Au", "2h", 0.5, 0.5, 0.2455]]}}, "values": {"formation_energy_eV_per_atom": -0.897, "energy_above_hull_meV_per_atom": 39, "cohesive_energy_eV_per_atom": 4.92, "band_gap_eV": 0.0, "states_at_fermi_level_per_eV_per_atom": 0.56, "unenhanced_sommerfeld_coefficient_mJ_per_K2_per_mol_of_atoms": 1.31, "density_g_per_cm3": 9.79, "volume_Å3_per_atom": 22.26, "magnetic_order": "none", "formation_energy_with_spin_orbit_eV_per_atom": -0.918, "band_gap_with_spin_orbit_eV": 0.0, "states_at_fermi_level_with_spin_orbit_per_eV_per_atom": 0.55, "dimensions_of_bonding": 3, "is_polar": false, "nearest_neighbours_Å": {"Y–Rh": 3.0, "Y–Au": 3.09}, "neighbours": {"Y1": "4 Rh at 3.00 Å, 4 Au at 3.10 Å and 6 Y (1 at 3.32, 4 at 3.54 and 1 at 3.64 Å)", "Y2": "8 Au at 3.09 Å and 6 Y (4 at 3.54, 1 at 3.63 and 1 at 3.64 Å)", "Rh": "8 Y at 3.00 Å and 2 Au at 3.48 Å", "Au1": "8 Y at 3.09 Å and 6 Au (4 at 3.54 and 2 at 3.63 Å)", "Au2": "8 Y (4 at 3.09 and 4 at 3.10 Å), 1 Rh at 3.48 Å and 5 Au (4 at 3.54 and 1 at 3.63 Å)"}, "shortest_distances_of_other_pairs_Å": {"Rh–Rh": 3.54}, "lowest_mixture_of_other_formulas": [{"formula": "YAu", "space_group": "Cmcm", "share_of_atoms": 0.75, "formation_energy_eV_per_atom": -0.957, "structure_is_from": "the Materials Project"}, {"formula": "YRh", "space_group": "Pm-3m", "share_of_atoms": 0.25, "formation_energy_eV_per_atom": -0.874, "structure_is_from": "the Materials Project"}], "energy_above_that_mixture_meV_per_atom": 39}, "notes_on_the_results": {"notes": ["No lower state came from starting with parallel or opposed spins."]}, "run_times": {"relaxation_and_ground_state": ["The learned potential PET-MAD, first guess at the structure, which DFT may not use (8 atoms): 17 s on 4 vCPUs (AMD EPYC).", "Our DFT code, r²SCAN single point, 11 runs: from 10 s (8 atoms, 50 k-points, spin-polarised) to 33 s (16 atoms, 98 k-points, spin-polarised, light settings) on 4 vCPUs, summing to 3.2 min.", "Our DFT code, r²SCAN single point (16 atoms, 128 k-points, spin-polarised, light settings): 16 s on 16 vCPUs (AMD EPYC).", "Our DFT code, r²SCAN relaxation (8 atoms, 256 k-points, 5 steps): 19 s on 4 vCPUs (AMD EPYC).", "Our DFT code, r²SCAN single point with band energies (8 atoms, 256 k-points, bands at 141 k-points): 6 s on 16 vCPUs (AMD EPYC).", "Our DFT code, r²SCAN single point with density of states (8 atoms, 98 k-points, 784-point k-mesh for the density of states): 17 s on 4 vCPUs (AMD EPYC).", "Our DFT code, r²SCAN+SOC single point with density of states (8 atoms, 98 k-points, 784-point k-mesh for the density of states): 18 s on 16 vCPUs (AMD EPYC).", "Together these used 27 vCPU-minutes."]}}